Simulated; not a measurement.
{"formula": "Ni4RhCu3", "space_group": "P2/c", "property": "orbital make-up of the electronic states", "method": {"name": "r²SCAN, with Löwdin's projections of the states", "program": "our DFT code", "known_error": "In our tests on 61 crystals, our DFT code and VASP agreed within 0.05 eV on a centre and 1 point on a share nine times in ten, but another choice of orbitals often changes a share by 10 to 60% of itself, and typically moves a centre by 0.1 eV, or by 0.3 for an early metal's d and 0.7 for a metal's p."}, "notes": ["Our DFT code projects the states on free atoms' orbitals, made orthogonal by Löwdin's method, and our own script averages over energy, so counts and shares are approximate.", "A shell's centre is the mean energy of the middle 80% of its filled states, over all its element's atoms, and its marks are the means around their 10% and 90% points. Its count includes its share of the bonds, so a formally empty shell has one too.", "Energies are from the Fermi level, and states are counted down to −12 eV. A shell may have gaps between its marks, so its centre is a mean and needn't be a level. Weight in a distant band can pull a mark far out, and the centre too.", "Densities of states are of both spins, and are converged to about 5%, except beside narrow peaks and in dips. Those at the Fermi level are averaged over about 0.1 eV, so beside a steep edge they take in its tail.", "The rest of the states lies in shells that aren't named, such as most elements' outer s, or in no orbital, as between the atoms. Most metals' empty p shells aren't projected on, so their neighbours' counts and shares take in part of that weight.", "The remaining notes are on the crystal's structure and ground state.", "r²SCAN can give a metal moments that are too large, or that the real one lacks, and can choose the wrong order."], "structure": {"cell": {"a": 4.355, "b": 5.071, "c": 8.36, "beta": 100.42}, "sites": [["Ni", "2e", 0, 0.1261, 0.25], ["Ni", "2f", 0.5, 0.8828, 0.25], ["Ni", "4g", 0.249, 0.1172, 0.9983], ["Rh", "2e", 0, 0.632, 0.25], ["Cu", "2f", 0.5, 0.3672, 0.25], ["Cu", "4g", 0.2558, 0.3723, 0.5003]], "relaxed_in": "r²SCAN", "starting_structure": "a calculated one from the Alexandria database"}, "values": {"filled_shells": {"Ni 3d": {"electrons_per_atom": 8.8, "centre_eV": -2.03, "lower_mark_eV": -4.1, "upper_mark_eV": -0.6}, "Rh 4d": {"electrons_per_atom": 8.5, "centre_eV": -2.85, "lower_mark_eV": -5.1, "upper_mark_eV": -0.6}, "Cu 3d": {"electrons_per_atom": 9.7, "centre_eV": -2.98, "lower_mark_eV": -4.5, "upper_mark_eV": -1.4}}, "states_at_the_fermi_level_per_eV_per_atom": 0.84, "mean_states_per_eV_per_atom_in_ranges_from_the_fermi_level": {"−1.5 to 0 eV": 1.7, "−0.3 to 0 eV": 0.93, "0 to 0.3 eV": 0.87, "0 to 1.5 eV": 0.52}, "shares_at_the_fermi_level_percent": {"Ni 3d": 65, "Rh 4d": 14, "Cu 3d": 9, "the rest": 12}, "states_at_the_fermi_level_per_eV_per_atom_of_its_element": {"Ni 3d": 1.09, "Rh 4d": 0.96, "Cu 3d": 0.21}}, "ground_state": {"method": "r²SCAN", "program": "our DFT code", "energy_above_hull_meV_per_atom": 55, "magnetic_order": "ferromagnetic"}, "notes_on_the_results": {"notes": ["Within 1.5 eV of the Fermi level the density of states, per eV and atom and averaged over about 0.1 eV, is highest (2.32) at the lower end of that range. Within 1.5 eV of the Fermi level it is lowest (0.27) at the upper end of that range."]}, "run_times": {"this_property": ["Our DFT code, r²SCAN single point with density of states (16 atoms, 280 k-points, 1,560-point k-mesh for the density of states, spin-polarised): 2.7 min on 16 vCPUs (AMD EPYC)."]}}